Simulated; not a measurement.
{"formula": "Y5Ir2Zn", "space_group": "I4/mcm", "property": "Mössbauer parameters", "of": {"nucleus": "193Ir"}, "method": {"name": "r²SCAN", "program": "dft", "known_error": "These runs use's own PAW data, which differ from the ground state's."}, "notes": ["Spin–orbit coupling is left out, which can move the gradients at and beside Ir. In our tests it moved some heavy elements' by next to nothing, and Bi's in Bi₂Se₃ by over half."], "values": {"sites": {"Ir": {"isomer_shift_mm_per_s": 2.55, "quadrupole_splitting_mm_per_s": -2.39, "Vzz_1e21_V_per_m2": -15.4, "asymmetry": 0.21, "Vzz_axis": "at right angles to c (towards a neighbouring Ir)"}}}, "structure": {"cell": {"a": 7.695, "c": 13.34}, "sites": [["Y", "4c", 0, 0, 0], ["Y", "16l", 0.1614, 0.6614, 0.1371], ["Ir", "8h", 0.3608, 0.8608, 0], ["Zn", "4a", 0, 0, 0.25]], "relaxed_in": "r²SCAN", "starting_structure": "a calculated one from the Alexandria database"}, "ground_state": {"method": "r²SCAN", "program": "dft", "energy_above_hull_meV_per_atom": 30, "magnetic_order": "none"}, "notes_on_the_results": {"notes": ["The parameters are for atoms at rest. Velocities are for the γ ray of 73 keV. The splitting has the sign of eQVzz, for the ground level's tabulated quadrupole moment Q of +751 mb (Stone, IAEA, INDC(NDS)-0833, 2021).", "By Löwdin's projections in the DFT code, Ir's d orbitals hold 8.17 electrons, and dxy + dx²−y² − (dxz + dyz)/2 − dz² is +0.04, with z along the axis of Vzz. These counts move charge from anions to cations, so they compare only between sites with like neighbours, and to about 0.03 electron. A positive imbalance makes Vzz more positive, but uneven p orbitals, which aren't counted, often outweigh it.", "The isomer shift is against Ir metal, from the density at the nucleus by a straight line that is fitted to the measured shifts of 7 sites. So few sites make the known error itself unsure, and five of them are complex ions, which we calculated in salts of our own choice."]}, "run_times": {"this_property": ["r²SCAN single point with electric field gradients (16 atoms, 600 k-points): 2.3 min on 4 vCPUs (Intel Xeon).", "r²SCAN single point with electric field gradients on a coarser k-mesh as a check (16 atoms, 245 k-points): 68 s on 4 vCPUs (Intel Xeon).", "r²SCAN single point (16 atoms, 245 k-points): 82 s on 4 vCPUs (Intel Xeon).", "Together these used 19 vCPU-minutes."]}}